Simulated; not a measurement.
{"formula": "La4BiSb2Se", "space_group": "P2/m", "property": "relaxed structure and formation energy", "method": {"name": "r²SCAN+rVV10", "program": "dft"}, "notes": ["A learned potential took the relaxation's first steps, and DFT finished it. No distortion of lower symmetry was looked for, except any that an order of spins or orbitals brings, so the crystal may be unstable against one.", "The values with spin–orbit coupling rest on a further run, with no atom moved. All the others leave it out.", "The hull is built from a list of measured and predicted phases of these elements, in the same method. Most of those were relaxed by a learned potential and then loosely by DFT, which in a few left the potential's cell as it was.", "Without spin–orbit coupling, which lowers free atoms of Tl, Pb, Bi and Po, the cohesive energy is too high.", "The states at the Fermi level are averaged over about 0.1 eV.", "A label such as La1 counts that element's sites, in the structure's order.", "Our list of phases has no other structure of this formula, so none was compared."], "values": {"formation_energy_eV_per_atom": -1.654, "energy_above_hull_meV_per_atom": 10, "cohesive_energy_eV_per_atom": 5.12, "band_gap_eV": 0.0, "states_at_fermi_level_per_eV_per_atom": 0.3, "unenhanced_sommerfeld_coefficient_mJ_per_K2_per_mol_of_atoms": 0.7, "density_g_per_cm3": 6.73, "volume_Å3_per_atom": 33.54, "magnetic_order": "none", "formation_energy_with_spin_orbit_eV_per_atom": -1.653, "band_gap_with_spin_orbit_eV": 0.0, "states_at_fermi_level_with_spin_orbit_per_eV_per_atom": 0.3, "dimensions_of_bonding": 3, "is_polar": false, "nearest_neighbours_Å": {"La–Se": 3.19, "La–Sb": 3.2, "La–Bi": 3.24}, "neighbours": {"La1": "2 Se at 3.20 Å, 3 Sb (1 at 3.20 and 2 at 3.25 Å) and 1 Bi at 3.24 Å", "La2": "1 Se at 3.19 Å, 3 Sb (2 at 3.21 and 1 at 3.25 Å) and 2 Bi at 3.25 Å", "Bi": "6 La (2 at 3.24 and 4 at 3.25 Å) [octahedron]", "Sb1": "6 La at 3.25 Å [octahedron]", "Sb2": "6 La (2 at 3.20 and 4 at 3.21 Å) [octahedron]", "Se": "6 La (2 at 3.19 and 4 at 3.20 Å) [SeLa₆ octahedron]"}, "lowest_mixture_of_other_formulas": [{"formula": "La3Sb2Se", "space_group": "Fddd", "share_of_atoms": 0.75, "formation_energy_eV_per_atom": -1.783, "structure_is_from": "Alexandria"}, {"formula": "LaBi", "space_group": "Fm-3m", "share_of_atoms": 0.25, "formation_energy_eV_per_atom": -1.305, "structure_is_from": "the Materials Project"}], "energy_above_that_mixture_meV_per_atom": 10}, "structure": {"cell": {"a": 7.896, "b": 4.566, "c": 7.893, "beta": 109.47}, "sites": [["La", "2m", 0.2479, 0, 0.7449], ["La", "2n", 0.2507, 0.5, 0.2556], ["Bi", "1a", 0, 0, 0], ["Sb", "1e", 0.5, 0.5, 0], ["Sb", "1g", 0.5, 0, 0.5], ["Se", "1f", 0, 0.5, 0.5]], "relaxed_in": "r²SCAN+rVV10", "before_relaxation": {"source": "a calculated one from the Alexandria database", "space_group": "P2/m", "cell": {"a": 7.92, "b": 4.581, "c": 7.921, "beta": 109.47}, "sites": [["La", "2m", 0.2478, 0, 0.7442], ["La", "2n", 0.2509, 0.5, 0.2562], ["Bi", "1a", 0, 0, 0], ["Sb", "1e", 0.5, 0.5, 0], ["Sb", "1g", 0.5, 0, 0.5], ["Se", "1f", 0, 0.5, 0.5]]}}, "notes_on_the_results": {"notes": ["The formation energy is relative to double hcp La, rhombohedral Bi, rhombohedral Sb and trigonal Se.", "No lower state came from starting with parallel spins."], "on_the_method": {"known_error": "On compounds with a large volume per atom in our tests, it missed measured formation enthalpies by 0.06 eV per atom and volumes by 1.7% on average. Its competing phases and elements may have used any of our builds. Put on one zero, their energies agreed within 0.13 meV per atom in nine of ten, but about one magnetic run in fifty ended in another state."}}, "run_times": {"relaxation_and_ground_state": ["The learned potential PET-MAD, first guess at the structure, which DFT may not use (8 atoms): 8 s on 4 vCPUs (AMD EPYC).", "r²SCAN+rVV10 single point, 2 runs (8 atoms): 12 s (120 k-points, light settings) and 14 s (32 k-points, spin-polarised) on 4 vCPUs (AMD EPYC).", "r²SCAN+rVV10 single point, 3 runs (8 atoms): from 7 s (120 k-points, spin-polarised, light settings) to 13 s (336 k-points) on 16 vCPUs (AMD EPYC), summing to 28 s.", "r²SCAN+rVV10 relaxation (8 atoms, 128 k-points, 4 steps): 12 s on 16 vCPUs (AMD EPYC).", "r²SCAN+rVV10 single point with band energies (8 atoms, 168 k-points, bands at 249 k-points): 9 s on 16 vCPUs (AMD EPYC).", "r²SCAN+rVV10 single point with density of states (8 atoms, 80 k-points, 640-point k-mesh for the density of states): 12 s on 16 vCPUs (AMD EPYC).", "r²SCAN+rVV10+SOC single point with density of states (8 atoms, 80 k-points, 640-point k-mesh for the density of states): 35 s on 16 vCPUs (AMD EPYC).", "Together these used 28 vCPU-minutes."]}}